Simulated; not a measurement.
{"formula": "BaSiN2", "space_group": "Cmce", "property": "point defect", "of": {"defect": "N on Si's site"}, "method": {"name": "r²SCAN supercell at one k-point, searched from several starting structures in PBEsol, corrected for its size, and set against HSE06's band edges", "program": "VASP 6.6.1, with our DFT code for the band edges and the permittivity, and pydefect 0.10.1 for the correction", "known_error": "This sort of defect wasn't checked systematically, but donors' levels deeper than 0.1 eV were 0.4 eV from measured ones on average, and anion vacancies' 0.6 eV, and localised holes were up to 0.8 eV too deep; formation energies were 0.5 eV off for Schottky and Frenkel pairs, nearly all in halides, and a like calculation of neutral oxygen vacancies was 0.8 eV off."}, "notes": ["Charges from +1 to −1 were calculated, in a supercell of 64 atoms whose images lie 9.9 Å apart. There, at one mean-value k-point, away from Γ, VASP relaxed twelve defect structures with PBEsol, and then, with r²SCAN, the best at each charge that the defect held. A relaxation stops, often at its first step in the second functional, once it is predicted to gain under 4 meV more in the first or 8 meV in the second, and that gain is counted. One that runs out of steps may have up to 50 meV left. The size correction (after Kumagai and Oba) uses a static permittivity of 14.2 to 15.8 by axis.", "N₂ is taken as no richer than at 1000 K and 1 bar, and all else is at 0 K.", "The remaining notes are on the crystal's structure and ground state.", "The gap in r²SCAN is typically 20 to 30% too narrow, by our tests."], "caution": "Some of these results are doubtful; see the notes after them.", "structure": {"cell": {"a": 5.612, "b": 11.447, "c": 7.594}, "sites": [["Ba", "8f", 0, 0.1639, 0.0639], ["Si", "8f", 0, 0.0487, 0.6402], ["N", "8e", 0.25, 0.4045, 0.25], ["N", "8f", 0, 0.1012, 0.4201]], "relaxed_in": "r²SCAN", "starting_structure": "a measured one from the Crystallography Open Database"}, "values": {"host_band_gap_eV": 4.12, "stable_charges": null, "transition_levels": [{"charges": "+1/0", "above_valence_band_eV": null, "below_conduction_band_eV": null}, {"charges": "0/-1", "above_valence_band_eV": null, "below_conduction_band_eV": null}], "formation_energy_with_fermi_level_at_valence_band_top_eV": {"+1": 4.92, "0": null, "-1": null}, "formation_energy_with_fermi_level_in_mid_gap_eV": null, "growth_for_these_energies": {"favours_the_defect": "most", "chemical_potentials_from_elements_at_0_K_eV": {"N": -1.03, "Si": -3.04}, "in_equilibrium_with": ["N₂ gas at 1000 K and 1 bar", "solid Ba₁₂N₇ from our own calculations"]}, "opposite_growth": {"chemical_potentials_from_elements_at_0_K_eV": {"N": -2.19, "Si": -0.28}, "in_equilibrium_with": ["solid Ba₂Si₅N₈ from the Materials Project", "solid Ba₃Si₄ from the Materials Project"], "adds_to_formation_energy_eV": 3.92}, "unpaired_electrons": {"+1": 0, "0": 1, "-1": 0}}, "ground_state": {"method": "r²SCAN", "program": "our DFT code", "energy_above_hull_meV_per_atom": 0, "magnetic_order": "none"}, "notes_on_the_results": {"notes": ["Aligned by the mean electrostatic potential, HSE06's valence-band top lies 0.57 eV below r²SCAN's, and its conduction-band bottom 0.21 eV above r²SCAN's, whose gap is 3.34 eV with the supercell's settings. Unless it is said below, a deep level stays put while those edges move, so its depth changes by that edge's shift.", "The level (+1/0) isn't settled, since if the localised hole comes out too deep, it comes out too near the valence band. The crossing (+1/−1) doesn't depend on that, and lies 1.74 eV above the valence-band top.", "At a charge of +1, it has 3 N at 1.36 Å, where Si had 4 N at 1.72 to 1.78 Å (of which 1 N is now 2.77 Å away), and lies 0.6 Å off the site. At a charge of −1, it has 3 N at 1.48 to 1.55 Å, where Si had 4 N at 1.72 to 1.78 Å (of which 1 N is now 3.07 Å away), and lies 0.8 Å off the site. At a charge of 0 the defect has the localised hole. 36% of its orbital is on one N, with 35% in all on three more N nearby. The first N's 3 bonds to N, of 1.48 to 1.55 Å, shorten by between 0.06 and 0.10 Å. The N moves 0.19 Å relative to those neighbours.", "The following capture's numbers are only for information, and aren't settled, since the energy of one of its two charges isn't. At a charge of 0 the defect can capture an electron from the conduction-band bottom, which frees 2.20 eV. The atoms then move, by 2.2 amu^½ Å in mass-weighted distance, and give 0.94 eV to phonons, so the emission peaks at 1.26 eV. Of that relaxation, 0.25 eV is the correction for the cell's size, mostly for the ions' polarisation beyond it. The motion and its forces are only those within the cell. By the forces that set off that motion, the phonons' mean energy is 78 meV, and so the Huang–Rhys factor is 12. That makes the band 0.64 eV wide at half its height in the cold, and 0.67 eV at 300 K. The two states' parabolas cross 0.42 eV up, which is the classical barrier to capture without light. Any error in HSE06's gap passes into these energies.", "A separate search, for the crystal's doping limits, found this defect lower, with a formation energy at the valence-band top of 4.15 eV at a charge of +2, 7.42 eV at −1, 10.03 eV at −2, 13.14 eV at −3, 16.44 eV at −4, 19.68 eV at −5, 24.41 eV at −6 and 28.49 eV at −7. So which charges are stable isn't settled, nor is any level or energy that this undercuts.", "These numbers aren't settled, and are only for information. The charges that came out stable are +1, 0 and −1. With the Fermi level at the valence-band top, the formation energy came out at 6.47 eV at a charge of 0 and 8.40 eV at −1. Counted from the valence-band top, the runs put the level (+1/0) at 1.55 eV and the level (0/−1) at 1.93 eV. In mid-gap the formation energy came out at 6.34 eV.", "Only the nearest neighbours are listed, so longer bonds may be left out. HSE06 often makes so wide a gap too narrow, by a few tenths of an eV or, in the widest, by over 2 eV, so levels may lie further from one edge or both than is given, and one just inside the true gap may be missed. The edges' error also passes into the formation energies of charged states, and of those with a shallow or localised carrier."]}, "run_times": {"this_property": ["Our DFT code, r²SCAN single point (16 atoms, 45 k-points): 7 s on 4 vCPUs (AMD EPYC).", "Our DFT code, HSE06 single point with band energies (16 atoms, 32 k-points, bands at 4 k-points): 44 s on 16 vCPUs (AMD EPYC).", "Our DFT code, r²SCAN single point with band energies (16 atoms, 90 k-points, bands at 4 k-points): 12 s on 4 vCPUs (AMD EPYC).", "Our DFT code, r²SCAN DFPT Γ-point phonons, permittivity and Born charges with their ground state (16 atoms, 45 k-points, further k-points of its own for the field's response): 33 s on 16 vCPUs (AMD EPYC).", "pydefect, finite-size charge corrections, 16 runs: 2 to 6 s each on 4 vCPUs (AMD EPYC), summing to 53 s.", "Its runs, timed or not, include those on the perfect crystal, and any on an element, but not those behind its hull of competing phases."]}}